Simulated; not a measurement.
{"material": "Cr(110) on Li₂SiO₃(100) (lithium metasilicate structure)", "family": "metal films on oxides and halides", "design": {"metal": "Cr(110)", "substrate": "Li2SiO3(100)"}, "interface": "Cr(110) on Li₂SiO₃(100) (lithium metasilicate structure)", "metal_structure": "bcc", "model": "A clean film on a clean face, at 0 K. It is strained to a common cell with at least six of its atoms to a layer, and never to a smaller one or a multiple of that, even where the two lattices match, so it usually meets the face at many different sites. The work of adhesion is the work to part them, or twice the metal's surface energy if that is less. The contact angle follows from it by the Young–Dupré equation.", "method": "r²SCAN+rVV10 with PAW at 450 eV, in our DFT code. The learned potential PET-MAD searched for the face's reconstruction and the film's placing, and DFT relaxed the lowest that it found, with the ceramic's lower half held and the film's outer layers rigid. There is no dipole correction. Each material's crystal and surface energy, and an insulator's band edges, were calculated once beforehand, and aren't among this design's timed runs.", "check_against_measurements": {"summary": "The work of adhesion was compared with published wetting, mostly read at second hand (Harding 1970, Ogino 1973, Li 1992, Gladkikh 2015, and others). Nearly all is of liquid drops, whose works were divided by 0.78, the median ratio of the liquids' measured tensions to the calculated surface energies. On 46 pairs, changes were 0.73 J/m² off, against 0.84 for predicting none, but changes of substrate alone were no better than predicting none, and Fe, Co and Ni on silica came out about 1 J/m² too low. So the least change is supported only for a change of metal. A single contact angle, fitted to all pairs, does better, at 0.60. Pairs that reacted in the laboratory were left out, though some are allowed here, such as Ti on MgO. The angle was not scored, and the height and the barrier are unchecked. Three pairs that were found later, on Y₂O₃ and BaTiO₃, were missed by 0.4 to 0.6 J/m², and leave those figures nearly as they are. Only 16 of the listed crystals were compared, so the rest are unchecked, as are films of Sb, Bi and compounds.", "properties": {"work of adhesion": {"bar": "missed, with an error in a change of 0.73 J/m² where at most 0.45 was allowed, and 73% of signs right where 80% were needed", "least_change_taken_as_resolved": "0.8 J/m²"}}, "failed": {"a work of adhesion's change between two substrates": "an error in a change of 0.68 J/m², against a bar of 0.45 and 0.60 for predicting no change"}}, "warnings": ["This method makes chromium far too magnetic, with 2.4 to 2.8 μB inside test films and a lattice constant of 2.945 Å in our DFT code, and 2.7 μB and 2.950 Å for the crystal in VASP, against a measured 0.62 μB and 2.884 Å (as quoted by Harris-Lee et al. 2021, arXiv:2103.02532). Held nonmagnetic, in cells of other strains, its surface energy was a quarter higher, and its work to part about 0.1 J/m² higher on three oxides and 1.0 higher on one nitride. So its values needn't be real chromium's.", "The pair was screened for reactions by a potential with no spin, which can miss this metal's."], "work_of_adhesion_J_per_m2": 0.77, "work_to_part_J_per_m2": 0.77, "work_to_part_before_sides_relax_J_per_m2": 1.09, "work_to_part_by_PET_MAD_J_per_m2": 0.54, "given_back_as_sides_relax_J_per_m2": {"film": 0.27, "ceramic": 0.06}, "contact_angle_degrees": 139, "metal_surface_energy_J_per_m2": 3.13, "ceramic_surface_energy_mean_of_both_faces_J_per_m2": 0.81, "first_layer_above_highest_ceramic_atom_angstrom": 2.28, "first_layer_to_nearest_ceramic_atom": {"Cr–Li": {"least_angstrom": 2.59, "mean_angstrom": 2.75, "film_atoms": 12, "film_atoms_near_the_least": 11, "near_means_within_angstrom": 0.35}, "Cr–O": {"least_angstrom": 2.13, "mean_angstrom": 2.87, "film_atoms": 12, "film_atoms_near_the_least": 4, "near_means_within_angstrom": 0.35}, "Cr–Si": {"least_angstrom": 3.45, "mean_angstrom": 4.05, "film_atoms": 12, "film_atoms_near_the_least": 4, "near_means_within_angstrom": 0.35}}, "in_the_top_angstrom_of_a_cell_of_the_bare_face": "2 Li and 2 O", "area_angstrom2": 74.5, "film_principal_strains": [0.0467, -0.033], "angle_as_laid_between_film_shortest_in_plane_bond_and_face_shortest_repeat_degrees": 20.9, "k_mesh": [5, 2, 1], "electron_barrier_with_HSE06_edges_eV": 2.48, "ceramic_HSE06_gap_on_its_mesh_eV": 7.23, "barrier_range_over_the_middle_atoms_eV": 0.35, "barrier_definition": "The bulk's HSE06 conduction edge, lined up on the electrostatic potential at the slab's middle atoms, less the slab's r²SCAN+rVV10 Fermi level. The range is the span of those atoms' line-ups. That span is between single sites of a thin, relaxed slab, and isn't the mean's error. In 173 test designs the innermost atoms alone moved the mean by at most about 0.25 eV.", "bulk_HSE06_and_r2SCAN_edges_seconds_on_16_CPUs": 12, "crystals": ["Li₂SiO₃ is indexed in Cmc21, with a = 9.319 Å, b = 5.339 Å, c = 4.650 Å, as DFT relaxed it. It started from the Crystallography Open Database's entry 1572506, which PET-MAD relaxed first."], "structure_relaxed_by_PET_MAD": {"cell_angstrom": [[-5.339, 0.0, 0.0], [0.0, -13.951, 0.0], [0.0, 0.0, 26.768]], "elements": ["Li", "Li", "Li", "Li", "Li", "Li", "O", "O", "O", "O", "O", "O", "Si", "Si", "Si", "Si", "Si", "Si", "O", "O", "O", "O", "O", "O", "O", "O", "O", "O", "O", "O", "Li", "Li", "Li", "Li", "Li", "Li", "Li", "Li", "Li", "Li", "Li", "Li", "O", "O", "O", "O", "O", "O", "Si", "Si", "Si", "Si", "Si", "Si", "O", "O", "O", "O", "O", "O", "O", "O", "O", "O", "O", "O", "Li", "Li", "Li", "Li", "Li", "Li", "Cr", "Cr", "Cr", "Cr", "Cr", "Cr", "Cr", "Cr", "Cr", "Cr", "Cr", "Cr", "Cr", "Cr", "Cr", "Cr", "Cr", "Cr", "Cr", "Cr", "Cr", "Cr", "Cr", "Cr", "Cr", "Cr", "Cr", "Cr", "Cr", "Cr", "Cr", "Cr", "Cr", "Cr", "Cr", "Cr", "Cr", "Cr", "Cr", "Cr", "Cr", "Cr", "Cr", "Cr", "Cr", "Cr", "Cr", "Cr"], "positions_angstrom": [[-4.538, -6.996, 5.5], [-4.538, -2.346, 5.5], [-4.538, -11.646, 5.5], [-0.801, -9.321, 5.5], [-0.801, -4.671, 5.5], [-0.801, -0.02, 5.5], [-4.352, -8.863, 5.651], [-4.352, -4.212, 5.651], [-4.352, -13.513, 5.651], [-0.987, -6.538, 5.651], [-0.987, -1.887, 5.651], [-0.987, -11.188, 5.651], [-1.743, -6.943, 6.988], [-1.743, -2.292, 6.988], [-1.743, -11.593, 6.988], [-3.597, -9.268, 6.988], [-3.597, -4.618, 6.988], [-3.597, -13.919, 6.988], [-2.046, -8.6, 6.983], [-2.046, -3.95, 6.983], [-2.046, -13.251, 6.983], [-3.294, -6.275, 6.983], [-3.294, -1.625, 6.983], [-3.294, -10.926, 6.983], [-1.012, -6.565, 8.359], [-1.012, -1.914, 8.359], [-1.012, -11.215, 8.359], [-4.328, -8.89, 8.359], [-4.328, -4.24, 8.359], [-4.328, -13.541, 8.359], [-0.838, -9.295, 8.622], [-0.838, -4.645, 8.622], [-0.838, -13.946, 8.622], [-4.501, -6.97, 8.622], [-4.501, -2.32, 8.622], [-4.501, -11.621, 8.622], [-1.846, -7.018, 9.999], [-1.832, -2.293, 10.0], [-1.844, -11.626, 10.018], [-3.526, -9.308, 10.014], [-3.488, -4.674, 10.003], [-3.481, -13.927, 10.009], [-1.678, -8.934, 10.313], [-1.673, -4.183, 10.367], [-1.623, -13.556, 10.383], [-3.674, -6.603, 10.376], [-3.671, -1.875, 10.27], [-3.702, -11.217, 10.377], [-4.484, -6.952, 11.701], [-4.322, -2.311, 11.649], [-4.43, -11.598, 11.739], [-1.012, -9.278, 11.715], [-0.865, -4.619, 11.664], [-0.884, -13.939, 11.741], [-4.814, -8.59, 11.756], [-4.656, -3.962, 11.612], [-4.696, -13.246, 11.771], [-0.674, -6.282, 11.605], [-0.518, -1.623, 11.764], [-0.635, -10.917, 11.771], [-3.797, -6.462, 13.067], [-3.427, -1.989, 12.929], [-3.634, -11.175, 13.062], [-1.899, -8.831, 12.971], [-1.513, -4.274, 13.084], [-1.684, -13.509, 13.061], [-3.677, -9.307, 13.142], [-3.412, -4.584, 13.087], [-3.455, -0.118, 13.172], [-1.958, -6.944, 13.076], [-1.642, -2.405, 13.144], [-1.843, -11.625, 13.139], [-4.466, -13.433, 15.543], [-6.038, -11.249, 15.541], [-8.154, -15.859, 15.388], [-4.358, -20.588, 15.158], [-6.142, -18.042, 15.204], [-7.555, -22.724, 15.276], [-6.858, -13.469, 15.165], [-3.77, -11.314, 15.138], [-5.319, -15.897, 15.446], [-6.853, -20.541, 15.589], [-3.621, -18.058, 15.602], [-5.194, -22.739, 15.464], [-6.192, -14.687, 17.233], [-7.927, -12.344, 17.206], [-4.422, -16.994, 17.311], [-6.084, -21.633, 17.317], [-7.934, -19.311, 17.263], [-4.309, -23.954, 17.236], [-5.263, -12.34, 17.335], [-7.066, -23.939, 17.226], [-3.442, -14.69, 17.248], [-5.253, -19.312, 17.273], [-7.044, -17.005, 17.213], [-3.455, -21.622, 17.196], [-4.368, -13.503, 19.186], [-6.147, -11.178, 19.186], [-7.927, -15.828, 19.186], [-4.368, -20.479, 19.186], [-6.147, -18.154, 19.186], [-7.927, -22.804, 19.186], [-7.037, -13.503, 19.186], [-3.478, -11.178, 19.186], [-5.258, -15.828, 19.186], [-7.037, -20.479, 19.186], [-3.478, -18.153, 19.186], [-5.258, -22.804, 19.186], [-6.147, -14.666, 21.268], [-7.927, -12.34, 21.268], [-4.368, -16.991, 21.268], [-6.147, -21.641, 21.268], [-7.927, -19.316, 21.268], [-4.368, -23.966, 21.268], [-5.258, -12.34, 21.268], [-7.037, -23.966, 21.268], [-3.478, -14.666, 21.268], [-5.258, -19.316, 21.268], [-7.037, -16.991, 21.268], [-3.478, -21.641, 21.268]]}, "structure_relaxed_by_DFT": {"cell_angstrom": [[-5.339, 0.0, 0.0], [0.0, -13.951, 0.0], [0.0, 0.0, 26.768]], "elements": ["Li", "Li", "Li", "Li", "Li", "Li", "O", "O", "O", "O", "O", "O", "Si", "Si", "Si", "Si", "Si", "Si", "O", "O", "O", "O", "O", "O", "O", "O", "O", "O", "O", "O", "Li", "Li", "Li", "Li", "Li", "Li", "Li", "Li", "Li", "Li", "Li", "Li", "O", "O", "O", "O", "O", "O", "Si", "Si", "Si", "Si", "Si", "Si", "O", "O", "O", "O", "O", "O", "O", "O", "O", "O", "O", "O", "Li", "Li", "Li", "Li", "Li", "Li", "Cr", "Cr", "Cr", "Cr", "Cr", "Cr", "Cr", "Cr", "Cr", "Cr", "Cr", "Cr", "Cr", "Cr", "Cr", "Cr", "Cr", "Cr", "Cr", "Cr", "Cr", "Cr", "Cr", "Cr", "Cr", "Cr", "Cr", "Cr", "Cr", "Cr", "Cr", "Cr", "Cr", "Cr", "Cr", "Cr", "Cr", "Cr", "Cr", "Cr", "Cr", "Cr", "Cr", "Cr", "Cr", "Cr", "Cr", "Cr"], "positions_angstrom": [[-4.538, -6.996, 5.5], [-4.538, -2.346, 5.5], [-4.538, -11.646, 5.5], [-0.801, -9.321, 5.5], [-0.801, -4.671, 5.5], [-0.801, -0.02, 5.5], [-4.352, -8.863, 5.651], [-4.352, -4.212, 5.651], [-4.352, -13.513, 5.651], [-0.987, -6.538, 5.651], [-0.987, -1.887, 5.651], [-0.987, -11.188, 5.651], [-1.743, -6.943, 6.988], [-1.743, -2.292, 6.988], [-1.743, -11.593, 6.988], [-3.597, -9.268, 6.988], [-3.597, -4.618, 6.988], [-3.597, -13.919, 6.988], [-2.046, -8.6, 6.983], [-2.046, -3.95, 6.983], [-2.046, -13.251, 6.983], [-3.294, -6.275, 6.983], [-3.294, -1.625, 6.983], [-3.294, -10.926, 6.983], [-1.012, -6.565, 8.359], [-1.012, -1.914, 8.359], [-1.012, -11.215, 8.359], [-4.328, -8.89, 8.359], [-4.328, -4.24, 8.359], [-4.328, -13.541, 8.359], [-0.838, -9.295, 8.622], [-0.838, -4.645, 8.622], [-0.838, -13.946, 8.622], [-4.501, -6.97, 8.622], [-4.501, -2.32, 8.622], [-4.501, -11.621, 8.622], [-1.832, -7.01, 10.024], [-1.827, -2.284, 10.022], [-1.826, -11.61, 10.045], [-3.515, -9.301, 10.031], [-3.482, -4.669, 10.01], [-3.489, -13.915, 10.027], [-1.653, -8.925, 10.301], [-1.664, -4.192, 10.341], [-1.624, -13.542, 10.355], [-3.671, -6.595, 10.333], [-3.677, -1.869, 10.236], [-3.697, -11.218, 10.354], [-4.454, -6.943, 11.677], [-4.343, -2.304, 11.612], [-4.413, -11.596, 11.73], [-0.973, -9.268, 11.704], [-0.855, -4.614, 11.646], [-0.891, -13.936, 11.717], [-4.766, -8.587, 11.721], [-4.653, -3.96, 11.572], [-4.701, -13.246, 11.739], [-0.648, -6.274, 11.602], [-0.549, -1.626, 11.704], [-0.617, -10.915, 11.744], [-3.748, -6.455, 13.029], [-3.49, -1.973, 12.904], [-3.615, -11.183, 13.051], [-1.815, -8.823, 12.977], [-1.5, -4.234, 13.059], [-1.686, -13.534, 13.048], [-3.61, -9.289, 13.143], [-3.421, -4.521, 13.141], [-3.499, -0.102, 13.188], [-1.89, -6.93, 13.172], [-1.688, -2.334, 13.159], [-1.803, -11.625, 13.161], [-4.366, -13.522, 15.669], [-6.142, -11.201, 15.647], [-7.976, -15.856, 15.592], [-4.267, -20.499, 15.096], [-6.237, -18.192, 15.133], [-7.841, -22.81, 15.475], [-6.994, -13.538, 15.206], [-3.519, -11.222, 15.228], [-5.306, -15.867, 15.556], [-6.949, -20.469, 15.717], [-3.548, -18.19, 15.722], [-5.19, -22.801, 15.566], [-6.172, -14.678, 17.618], [-7.922, -12.354, 17.613], [-4.408, -17.006, 17.652], [-6.105, -21.659, 17.646], [-7.923, -19.33, 17.667], [-4.326, -23.98, 17.602], [-5.257, -12.352, 17.643], [-7.047, -23.977, 17.618], [-3.464, -14.681, 17.641], [-5.253, -19.332, 17.652], [-7.036, -17.018, 17.624], [-3.465, -21.644, 17.606], [-4.364, -13.516, 19.72], [-6.144, -11.191, 19.72], [-7.923, -15.842, 19.72], [-4.364, -20.492, 19.72], [-6.144, -18.167, 19.72], [-7.923, -22.817, 19.72], [-7.034, -13.516, 19.72], [-3.474, -11.191, 19.72], [-5.254, -15.842, 19.72], [-7.034, -20.492, 19.72], [-3.474, -18.167, 19.72], [-5.254, -22.817, 19.72], [-6.144, -14.679, 21.803], [-7.923, -12.354, 21.803], [-4.364, -17.004, 21.803], [-6.144, -21.655, 21.803], [-7.923, -19.329, 21.803], [-4.364, -23.98, 21.803], [-5.254, -12.354, 21.803], [-7.034, -23.98, 21.803], [-3.474, -14.679, 21.803], [-5.254, -19.329, 21.803], [-7.034, -17.004, 21.803], [-3.474, -21.655, 21.803]]}, "run_times": ["search of a film's placings with PET-MAD (120 atoms): 91 s on 16 vCPUs (AMD EPYC).", "r²SCAN+rVV10 relaxation of a slab in our DFT code (120 atoms): 653 s on 60 vCPUs (Intel Xeon).", "r²SCAN+rVV10 relaxation of a slab in our DFT code, 5 runs (48 to 72 atoms): 40 to 350 s each on 16 vCPUs (AMD EPYC, Intel Xeon).", "r²SCAN+rVV10 levels of a slab in our DFT code (120 atoms): 69 s on 60 vCPUs (AMD EPYC)."]}